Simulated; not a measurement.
{"formula": "RhOF", "space_group": "P2_1", "property": "band gap", "method": {"name": "HSE06, without phonons or spin–orbit coupling", "program": "dft", "known_error": "In our one test on a magnet of a 4d or 5d metal HSE06's gap was about 2 eV wider than the measured one, and in 44 magnetic insulators of 3d metals it missed by 0.7 eV on average."}, "notes": ["Whether the gap is direct is judged in the zone of the magnetic cell, which is twice as large as the crystal's primitive cell and folds its bands.", "The remaining notes are on the crystal's structure and ground state.", "r²SCAN can choose the wrong magnetic order, or give one to a crystal that really has none."], "caution": "The crystal's structure or ground state is in some doubt; see the notes after the results.", "values": {"band_gap_eV": 1.53, "gap_type": "indirect", "least_direct_gap_eV": 1.66}, "structure": {"cell": {"a": 4.6, "b": 4.698, "c": 6.437, "beta": 93.01}, "sites": [["Rh", "2a", 0.2162, 0, 0.1266], ["Rh", "2a", 0.2793, 0.9336, 0.6228], ["O", "2a", 0.0666, 0.8007, 0.8737], ["O", "2a", 0.4441, 0.1196, 0.3724], ["F", "2a", 0.0215, 0.7553, 0.3945], ["F", "2a", 0.4955, 0.6407, 0.146]], "relaxed_in": "r²SCAN", "starting_structure": "a calculated one from the Open Quantum Materials Database"}, "ground_state": {"method": "r²SCAN", "program": "dft", "energy_above_hull_meV_per_atom": 96, "band_gap_eV": 0.33, "magnetic_order": "antiferromagnetic", "kind_of_order_is_decided_in_this_method": false}, "notes_on_the_results": {"notes": ["The remaining notes are on the crystal's structure and ground state.", "The crystal's relaxation began in space group P4_12_12 with 12 atoms in the primitive cell, and didn't keep that symmetry.", "Against the structure on which the magnetic orders were first compared, the lowest one's relaxation strains the crystal by up to 3.1% and shifts atoms by up to 0.27 Å.", "The ground state leaves out spin–orbit coupling, which is strong on Rh, and can change or remove the moments, and with them the order and any gap."]}, "run_times": {"this_property": ["HSE06 single point with band energies (24 atoms, 32 k-points, bands at 8 k-points, spin-polarised): 84 s on 16 vCPUs (AMD EPYC)."]}}